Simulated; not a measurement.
{"formula": "HgIn2Te4", "space_group": "I-4", "property": "relaxed structure and ground state", "method": {"name": "rVV10", "program": "VASP 6.6.1", "in_general": "The crystal is relaxed with density functional theory in VASP, a plane-wave PAW code, using rVV10, a nonlocal van der Waals functional, with spin. DFT starts from a learned potential's guess (PET-MAD or PET-OMat) where that lies near the starting structure, and from the starting structure too where the guess goes far. A few collinear magnetic orders are tried wherever a moment survives, and the relaxation keeps the starting symmetry unless such an order lowers it. All this is at 0 K, for perfectly ordered crystals, without zero-point energy, spin–orbit coupling or a Hubbard U. VASP gives the energies, forces and stresses, and our own optimiser moves the atoms and the cell, with the stress corrected for the finite cutoff.", "caveats": ["Spin–orbit coupling, which is left out, may narrow or close this gap. In our tests on 257 tellurides, pooled over methods from PBE and r²SCAN to hybrids and G₀W₀, it took 0.2 eV off the gap in the median, and up to 0.6.", "Two orderings of Hg and In have been reported. This is the one in I-4, and the one in I-42m is calculated apart."]}, "values": {"volume_Å3_per_atom": 36.79, "density_g_per_cm3": 6.07, "formation_energy_eV_per_atom": -0.241, "band_gap_eV": 0.26, "least_direct_gap_eV": 0.26, "magnetic_order": "none"}, "structure": {"cell": {"a": 6.371, "c": 12.689}, "sites": [["Hg", "2a", 0, 0, 0], ["In", "2b", 0, 0, 0.5], ["In", "2c", 0, 0.5, 0.25], ["Te", "8g", 0.2168, 0.2778, 0.6403]], "relaxed_in": "rVV10", "starting_structure": "a measured one from the Crystallography Open Database", "before_relaxation": {"space_group": "I-4", "cell": {"a": 6.186, "c": 12.37}, "sites": [["Hg", "2a", 0, 0, 0], ["In", "2b", 0, 0, 0.5], ["In", "2c", 0, 0.5, 0.25], ["Te", "8g", 0.23, 0.27, 0.635]]}}, "measured": ["Measured at an unlisted temperature: a = 6.186 Å and c = 12.370 Å (Hahn et al., Zeitschrift für anorganische und allgemeine Chemie 279, 241, 1955; COD 1537380). The relaxed volume is 8.8% larger. In the measured cell, the relaxed fractional coordinates put every atom within 0.12 Å of its measured place."], "notes_on_the_results": {"notes": ["Relaxed HgIn₂Te₄: space group I-4, 7 atoms in the primitive cell, 36.79 Å³ per atom, 6.07 g/cm³", "Neighbours: Hg has 4 Te at 2.90 Å [HgTe₄ tetrahedron, angles 104 to 112°]. In1 has 4 Te at 2.87 Å [InTe₄ tetrahedron, angles 103 to 113°]. In2 has 4 Te at 2.89 Å [InTe₄ tetrahedron, angles 103 to 122°]. Te has 2 In at 2.87 and 2.89 Å and 1 Hg at 2.90 Å.", "Formation energy: −0.241 eV per atom, from bcc Hg (space group Im-3m; rVV10 puts this form 18 meV per atom lower than α-Hg), fcc In (space group Fm-3m, not its usual form) and trigonal Te (space group P3_121).", "Magnetism: no moments survive from a start with parallel spins.", "Band gap (rVV10): 0.26 eV, direct, at Γ. Spin–orbit coupling, which is left out, may narrow or close this gap. In our tests on 257 tellurides, pooled over methods from PBE and r²SCAN to hybrids and G₀W₀, it took 0.2 eV off the gap in the median, and up to 0.6."]}, "run_times": {"this_calculation": ["VASP, rVV10 single point, 2 runs (7 atoms): 23 s (16 k-points, spin-polarised, light settings) and 49 s (128 k-points) on 16 vCPUs (AMD EPYC).", "The learned potential PET-OMat, finite-difference Hessian to precondition DFT's relaxation, 2 runs (7 atoms): 8 to 13 s each on 4 vCPUs (Intel Xeon).", "VASP, rVV10 relaxation, 2 runs (7 atoms): 96 s (75 k-points, 3 steps) and 2.6 min (36 k-points, 4 steps) on 16 vCPUs.", "VASP, rVV10 single point with band energies (7 atoms, 75 k-points, bands at 86 k-points): 1.9 min on 16 vCPUs (Intel Xeon).", "Together these used 2.0 vCPU-hours."]}}